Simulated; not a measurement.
{"formula": "Pb2O3", "space_group": "R-3", "property": "point defect", "of": {"defect": "S on O's site"}, "method": {"name": "r²SCAN+rVV10 supercell at one k-point, searched from several starting structures in PBEsol, corrected for its size, and set against HSE06's band edges", "program": "VASP 6.6.1, with our DFT code for the band edges and the permittivity, and pydefect 0.10.1 for the correction"}, "notes": ["Charges from +4 to −2 were calculated, in a supercell of 60 atoms whose images lie 10.6 Å apart. There, at one mean-value k-point, away from Γ, VASP relaxed 23 defect structures with PBEsol, and then, with r²SCAN+rVV10, the best at each charge that the defect held. A relaxation stops, often at its first step in the second functional, once it is predicted to gain under 4 meV more in the first or 8 meV in the second, and that gain is counted. One that runs out of steps may have up to 50 meV left. The size correction (after Kumagai and Oba) uses a static permittivity of 15.2 to 15.6 by axis.", "An electron that might trap itself beside it wasn't sought. Only the nearest neighbours are listed, so longer bonds may be left out.", "The remaining notes are on the crystal's structure and ground state.", "The gap in r²SCAN+rVV10 is typically 20 to 30% too narrow, by our tests."], "caution": "Some of these results are doubtful; see the notes after them.", "structure": {"cell": {"a": 5.712, "c": 17.947}, "sites": [["Pb", "6c", 0, 0, 0.1242], ["Pb", "6c", 0, 0, 0.3381], ["O", "18f", 0.0082, 0.3648, 0.9338]], "relaxed_in": "r²SCAN+rVV10", "starting_structure": "a calculated one from the Open Quantum Materials Database"}, "values": {"stable_charges": null, "transition_levels": null, "formation_energy_with_fermi_level_at_valence_band_top_eV": null, "formation_energy_with_fermi_level_in_mid_gap_eV": null}, "ground_state": {"method": "r²SCAN+rVV10", "program": "our DFT code", "energy_above_hull_meV_per_atom": 38, "magnetic_order": "none"}, "notes_on_the_results": {"notes": ["The band edges are HSE06's, by our DFT code, 2.3 eV apart. Aligned by the mean electrostatic potential, HSE06's valence-band top lies 0.38 eV below r²SCAN+rVV10's, and its conduction-band bottom 0.23 eV above r²SCAN+rVV10's, whose gap is 1.66 eV with the supercell's settings. These values leave out spin–orbit coupling, which narrows the ground state's gap by 0.06 eV. Unless it is said below, a deep level stays put while those edges move, so its depth changes by that edge's shift.", "The defect's levels aren't settled, since at a charge of +3 and +2 the whole cell rearranged. Started from the same rearrangement, the perfect supercell gains nothing that matters in PBEsol, so the rearrangement is the defect's own, and reaches too far for this cell.", "The study goes on without counting those runs of the defect, so none of the numbers below is settled. That leaves no calculated state at a charge of +3 and +2, though one there may be stable. It may lie far lower, so any formation energy below may be far too high, and any charge beyond those that were calculated is a guess. As the Fermi level rises through the gap, the defect's charge goes from 0 to −2. (0/−2) lies 1.98 eV above the valence-band top and 0.30 eV below the conduction-band bottom. It takes more than one electron at once (negative U), and there the charge −1 lies 0.24 eV higher.", "At a charge of 0, it has 4 Pb at 2.52 to 2.89 Å, where O had 3 Pb at 2.17 to 2.31 Å, and lies 0.5 Å off the site. At a charge of −2, it has 4 Pb at 2.53 to 3.01 Å, where O had 3 Pb at 2.17 to 2.31 Å, and lies 0.5 Å off the site.", "Formation energy, not settled: 7.43 eV with the Fermi level in mid-gap (7.43 eV at the valence-band top and 6.83 eV at the conduction-band bottom), with chemical potentials, counted from the elements at 0 K, of −5.92 eV for S and −0.43 eV for O, in equilibrium with solid PbO₂ from the Materials Project, solid Pb₃O₄ from the Materials Project and solid Pb₂O(SO₄) from the Materials Project. By these energies the crystal can't form from O₂ at 1000 K and 1 bar (−1.10 eV for O), so, of the growths that its competing phases allow, the one that needs the least of that gas is taken, whether or not it is the best. These energies put the crystal 33 meV per atom above its competing phases of other formulas, so it is taken as level with them, which narrows the chemical potentials' range or fixes them.", "At a charge of −2 the defect can capture a hole from the valence-band top, which frees 1.74 eV. Its luminescence isn't settled, since its levels aren't, so these numbers are only for information. The atoms then move, by 5.0 amu^½ Å in mass-weighted distance, and give 0.71 eV to phonons, so the emission peaks at 1.03 eV. Of that relaxation, 0.16 eV is the correction for the cell's size, mostly for the ions' polarisation beyond it. The motion and its forces are only those within the cell. By the forces that set off that motion, the phonons' mean energy is 40 meV, and so the Huang–Rhys factor is 18. That makes the band 0.39 eV wide at half its height in the cold, and 0.49 eV at 300 K. The two states' parabolas cross 0.37 eV up, which is the classical barrier to capture without light. Any error in HSE06's gap passes into these energies. This capture is at the level (−1/−2), 1.74 eV above the valence-band top and 0.54 eV below the conduction-band bottom. That isn't among the levels above, since the state at a charge of −1 misses being stable by 0.24 eV where it comes nearest. In that state, with one unpaired electron and 66% of the atoms' spin on one Pb and three O, it has 4 Pb at 2.52 to 2.90 Å, where O had 3 Pb at 2.17 to 2.31 Å, and lies 0.4 Å off the site.", "At a charge of +4 and +3 at least one starting structure didn't settle, or rearranged the whole cell, and is left out.", "These further numbers aren't settled. States at a charge of +3 and +2 aren't counted, since the whole cell rearranged. If they are counted, then by r²SCAN+rVV10's own states, at +3, +2, +1, 0, −1 and −2, (+3/0) lies 0.22 eV above the valence-band top, and the uncounted state at a charge of +2 misses being stable by 0.15 eV. At a charge of +1 the search for a trapped hole found one that is bound by 0.46 eV, but only 22% of it lies on its leading atom. The distortion that traps the hole costs 0.47 eV, so that its light would peak at 1.35 eV.", "The remaining notes are on the crystal's structure and ground state.", "The crystal lies 38 meV per atom above another structure of this formula, one from the Materials Project in space group P2_1/c."], "on_the_method": {"known_error": "This sort of defect wasn't checked systematically, but donors' levels deeper than 0.1 eV were 0.4 eV from measured ones on average, and anion vacancies' 0.6 eV; formation energies were 0.5 eV off for Schottky and Frenkel pairs, nearly all in halides, and a like calculation of neutral oxygen vacancies was 0.8 eV off."}}, "run_times": {"this_property": ["Our DFT code, r²SCAN single point, 2 runs (10 atoms): 4 s (4×4×4 k-mesh) and 11 s (245 k-points) on 4 vCPUs (AMD EPYC).", "Our DFT code, r²SCAN single point with band energies, 4 runs (10 atoms): from 5 s (100 k-points, bands at 4 k-points) to 10 s (4×4×4 k-mesh, bands at 72 k-points) on 4 vCPUs (AMD EPYC), summing to 29 s.", "Our DFT code, HSE06 single point with band energies (10 atoms, 4×4×4 k-mesh, bands at 4 k-points): 57 s on 16 vCPUs (AMD EPYC).", "Our DFT code, r²SCAN DFPT Γ-point phonons, permittivity and Born charges with their ground state (10 atoms, 98 k-points, further k-points of its own for the field's response): 32 s on 16 vCPUs (AMD EPYC).", "pydefect, finite-size charge corrections, 31 runs: 2 to 3 s each on 4 vCPUs (AMD EPYC), summing to 81 s.", "Its runs, timed or not, include those on the perfect crystal, and any on an element, but not those behind its hull of competing phases."]}}